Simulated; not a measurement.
{"series": "on several surfaces: WOCl₄ binds at X–H and loses Cl as HCl", "what_changes": "the surface", "about": "These values are gathered from the members' own records, and the series may have further members that aren't given here. A pair of members is compared in the methods that have both. The methods disagree on it if two put it in opposite orders, each by more than any stated margin, and it's otherwise too close to tell if one is within that margin. Signs are counted likewise. A percentage is null where the mean size is within the margin. Agreement between methods doesn't show that they're right.", "quantities": [{"quantity": "the adsorption energy, in eV", "methods_and_checks": ["Plane-wave PAW DFT on slabs in VASP 6.6.1, with no zero-point terms. A learned potential proposed the structures, r²SCAN+rVV10 converged them, and any other method is a single point on those. This sort of step missed our check against measurements. Against 4 measured apparent activation energies, of silanes with silica's OH and of water with Al–CH₃, with zero-point terms added, r²SCAN+rVV10 was off by 0.27 eV on average (31% of their mean size), and too low in 2. On the same structures the error was 0.26 eV (30%) in HSE06-D3(BJ), 0.28 eV (33%) in rev-vdW-DF2, 0.48 eV (56%) in RPBE. Of 5 differences over 0.3 eV between those cases, r²SCAN+rVV10 had the right sign in 3, and was off by 0.45 eV (55%) on average. One reference was measured in supercritical CO₂, and one is our slope through two measured rates. No barrier of a metal precursor, or on a nitride, was checked. As a rough test of energies, one molecule's ligand exchanges in r²SCAN+rVV10 released this share of a whole cycle's measured heat, which includes the film's condensation: 72% for Al₂O₃. These checks, and any counts of repeated searches, are from calculations in our DFT code, another code. On our DFT code's structures for 81 cases, VASP's barriers and energies differed from that code's by a mean 0.016 eV in r²SCAN+rVV10 (1.4% of their mean size), by 0.009 eV or less in HSE06-D3(BJ) and RPBE (under 1%), and by 0.031 eV in rev-vdW-DF2 (3%). In the 38 quickest of 64 cases that were repeated whole, r²SCAN+rVV10's values differed by a median 0.013 eV (1%). But three of those searches ended with another path or site, and had values up to fourfold, or 1.5 eV, apart. RPBE has no dispersion term, so can put a state that dispersion binds, as it does a large adsorbed molecule, far too high. The methods' agreement is therefore also counted without it."], "members": [{"member": "hydroxylated α-Al₂O₃(0001), with 15.3 bridging OH per nm²", "note": "In its adsorbed state a bond of the surface's own has already changed.", "r²SCAN+rVV10": -1.11, "HSE06-D3(BJ)": -1.32, "rev-vdW-DF2": -1.02, "RPBE": 0.28}, {"member": "β-Si₃N₄(0001) with 6.0 NH₂ and 6.0 NH per nm²", "note": "Its own record lists a doubt.", "r²SCAN+rVV10": -1.3, "HSE06-D3(BJ)": -1.48, "rev-vdW-DF2": -1.15, "RPBE": 0.19}], "agreement": {"margin": 0.03, "all methods but RPBE": {"on_each_member's_sign": {"agree": 2, "disagree": 0}, "on_each_pair's_order": {"agree": 1, "disagree": 0}}, "all methods": {"on_each_member's_sign": {"agree": 0, "disagree": 2}, "on_each_pair's_order": {"agree": 1, "disagree": 0}}, "HSE06-D3(BJ) against r²SCAN+rVV10": {"on_each_member's_sign": {"agree": 2, "disagree": 0}, "on_each_pair's_order": {"agree": 1, "disagree": 0}, "mean_difference": -0.195, "mean_absolute_difference_as_percent_of_the_mean_size": 16.2, "mean_absolute_difference_in_changes_between_members_as_percent_of_their_mean_size": 15.8}, "rev-vdW-DF2 against r²SCAN+rVV10": {"on_each_member's_sign": {"agree": 2, "disagree": 0}, "on_each_pair's_order": {"agree": 1, "disagree": 0}, "mean_difference": 0.12, "mean_absolute_difference_as_percent_of_the_mean_size": 10.0, "mean_absolute_difference_in_changes_between_members_as_percent_of_their_mean_size": 31.6}, "RPBE against r²SCAN+rVV10": {"on_each_member's_sign": {"agree": 0, "disagree": 2}, "on_each_pair's_order": {"agree": 1, "disagree": 0}, "mean_difference": 1.44, "mean_absolute_difference_as_percent_of_the_mean_size": 119.5, "mean_absolute_difference_in_changes_between_members_as_percent_of_their_mean_size": 52.6}}}, {"quantity": "the reaction energy, in eV", "methods_and_checks": ["Plane-wave PAW DFT on slabs in VASP 6.6.1, with no zero-point terms. A learned potential proposed the structures, r²SCAN+rVV10 converged them, and any other method is a single point on those. This sort of step missed our check against measurements. Against 4 measured apparent activation energies, of silanes with silica's OH and of water with Al–CH₃, with zero-point terms added, r²SCAN+rVV10 was off by 0.27 eV on average (31% of their mean size), and too low in 2. On the same structures the error was 0.26 eV (30%) in HSE06-D3(BJ), 0.28 eV (33%) in rev-vdW-DF2, 0.48 eV (56%) in RPBE. Of 5 differences over 0.3 eV between those cases, r²SCAN+rVV10 had the right sign in 3, and was off by 0.45 eV (55%) on average. One reference was measured in supercritical CO₂, and one is our slope through two measured rates. No barrier of a metal precursor, or on a nitride, was checked. As a rough test of energies, one molecule's ligand exchanges in r²SCAN+rVV10 released this share of a whole cycle's measured heat, which includes the film's condensation: 72% for Al₂O₃. These checks, and any counts of repeated searches, are from calculations in our DFT code, another code. On our DFT code's structures for 81 cases, VASP's barriers and energies differed from that code's by a mean 0.016 eV in r²SCAN+rVV10 (1.4% of their mean size), by 0.009 eV or less in HSE06-D3(BJ) and RPBE (under 1%), and by 0.031 eV in rev-vdW-DF2 (3%). In the 38 quickest of 64 cases that were repeated whole, r²SCAN+rVV10's values differed by a median 0.013 eV (1%). But three of those searches ended with another path or site, and had values up to fourfold, or 1.5 eV, apart. RPBE has no dispersion term, so can put a state that dispersion binds, as it does a large adsorbed molecule, far too high. The methods' agreement is therefore also counted without it."], "members": [{"member": "hydroxylated α-Al₂O₃(0001), with 15.3 bridging OH per nm²", "note": "In RPBE another of its products lies lower.", "r²SCAN+rVV10": -0.98, "HSE06-D3(BJ)": -1.19, "rev-vdW-DF2": -0.86, "RPBE": 0.45}, {"member": "β-Si₃N₄(0001) with 6.0 NH₂ and 6.0 NH per nm²", "note": "Its own record lists a doubt.", "r²SCAN+rVV10": -0.94, "HSE06-D3(BJ)": -1.32, "rev-vdW-DF2": -0.85, "RPBE": -0.04}], "agreement": {"margin": 0.03, "all methods but RPBE": {"on_each_member's_sign": {"agree": 2, "disagree": 0}, "on_each_pair's_order": {"agree": 0, "disagree": 1}}, "all methods": {"on_each_member's_sign": {"agree": 1, "disagree": 1}, "on_each_pair's_order": {"agree": 0, "disagree": 1}}, "HSE06-D3(BJ) against r²SCAN+rVV10": {"on_each_member's_sign": {"agree": 2, "disagree": 0}, "on_each_pair's_order": {"agree": 0, "disagree": 1}, "mean_difference": -0.295, "mean_absolute_difference_as_percent_of_the_mean_size": 30.7, "mean_absolute_difference_in_changes_between_members_as_percent_of_their_mean_size": 425.0}, "rev-vdW-DF2 against r²SCAN+rVV10": {"on_each_member's_sign": {"agree": 2, "disagree": 0}, "on_each_pair's_order": {"agree": 0, "disagree": 0, "too_close_to_tell": 1}, "mean_difference": 0.105, "mean_absolute_difference_as_percent_of_the_mean_size": 10.9, "mean_absolute_difference_in_changes_between_members_as_percent_of_their_mean_size": 75.0}, "RPBE against r²SCAN+rVV10": {"on_each_member's_sign": {"agree": 1, "disagree": 1}, "on_each_pair's_order": {"agree": 0, "disagree": 1}, "mean_difference": 1.17, "mean_absolute_difference_as_percent_of_the_mean_size": 121.4, "mean_absolute_difference_in_changes_between_members_as_percent_of_their_mean_size": 1325.0}}}]}